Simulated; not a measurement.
{"formula": "Na3Mn2CrSe6", "space_group": "C2/m", "property": "magnetic ground state among collinear orders", "method": {"name": "r²SCAN", "program": "dft", "known_error": "On metals of V to Ni other than oxides and halides in our tests, it told rightly whether a magnet has a net moment or is an antiferromagnet in 82 of 96, made strong magnets' net moments 14% too large on average, and gave moments to 13 of 22 that have no magnetic order. Its competing phases and elements may have used any of our builds. Put on one zero, their energies agreed within 0.13 meV per atom in nine of ten, but about one magnetic run in fifty ended in another state."}, "notes": ["The moments are spins alone, and a site's is that within a sphere whose radius is about 0.4 of its atom's shortest bond.", "A label such as Se1 counts that element's sites, in the structure's order.", "The polarisation is averaged over about 0.1 eV.", "Without a U, r²SCAN can turn an insulating sulfide or selenide with moments into a metal, as r²SCAN did GaV₄S₈ in our tests, though most such metals had no gap in HSE06 either.", "r²SCAN can give a metal moments that are too large, or that the real one lacks, and can choose the wrong order."], "caution": "Some of these results are doubtful; see the notes after them.", "values": {"magnetic_order": "ferromagnetic", "kind_of_order_is_decided_in_this_method": true, "net_moment_μB_per_formula_unit": 11.0, "magnetisation_T": 0.5, "site_moments_μB": {"Mn": 4.01, "Cr": 2.95, "Se1": -0.1, "Se2": -0.1}, "spin_polarisation_at_fermi_level_percent": 100, "whole_band_gap_of_the_insulating_spin_eV": 1.78, "list_of_orders": [{"order": "parallel spins", "energy_meV_per_magnetic_atom": 0}, {"order": "spins opposed in none of the Mn–Mn pairs at 3.78 Å, none of the Cr–Mn pairs at 3.78 Å and half at 7.16 Å", "energy_meV_per_magnetic_atom": 7.1}, {"order": "spins opposed in none of the Mn–Mn pairs at 3.78 Å, none of the Cr–Mn pairs at 3.78 Å and all at 7.16 Å", "energy_meV_per_magnetic_atom": 13.4}, {"order": "Cr opposed to Mn (spins opposed in none of the Mn–Mn pairs at 3.78 Å, all of the Cr–Mn pairs at 3.78 Å and all at 7.16 Å)", "energy_meV_per_magnetic_atom": 26}, {"order": "spins opposed in all of the Mn–Mn pairs at 3.78 Å, half of the Cr–Mn pairs at 3.78 Å and half at 7.16 Å", "energy_meV_per_magnetic_atom": 99}]}, "structure": {"cell": {"a": 6.555, "b": 11.356, "c": 7.169, "beta": 107.8}, "sites": [["Na", "2a", 0, 0, 0], ["Na", "4g", 0, 0.3308, 0], ["Mn", "4h", 0, 0.1663, 0.5], ["Cr", "2d", 0, 0.5, 0.5], ["Se", "4i", 0.2421, 0, 0.7055], ["Se", "8j", 0.2318, 0.3367, 0.7057]], "relaxed_in": "r²SCAN", "starting_structure": "a calculated one from the Alexandria database"}, "ground_state": {"method": "r²SCAN", "program": "dft", "energy_above_hull_meV_per_atom": 6}, "notes_on_the_results": {"notes": ["By their coarse meshes of k-points, the list's energies can be several meV off.", "This is the lowest state found from 16 collinear starts. The list's distances and energies, per Mn or Cr atom, are from rougher runs with fewer k-points, on the structure relaxed from parallel spins. With the two compared states relaxed and with the full k-points, the best other state of short period (spins opposed in none of the Mn–Mn pairs at 3.78 Å, none of Cr–Mn at 3.78 Å and all at 7.16 Å) lies 12.0 meV per Mn or Cr atom higher. An order that turns over less often, as with two layers up and two down, or unevenly, as with one spin in four, lies closer to parallel spins, at +6.2 meV per Mn or Cr atom with the full k-points, but isn't counted as the best other state. The list leaves out further states, from +28 up.", "It is a half-metal, with its gap in the minority spin."]}}